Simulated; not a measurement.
{"formula": "Ca3Be6(B3O10)(BO3)2F", "space_group": "P6_3/m", "property": "electric field gradients and quadrupole couplings", "method": {"name": "r²SCAN", "program": "dft", "known_error": "In our tests on 74 crystals, 83 quadrupole couplings of various elements lay typically 10% from the measured ones, and within 25% four times in five, though small ones can be far off."}, "notes": ["The gradients are for atoms at rest. Vzz is the tensor's principal value of largest size. A coupling is the size of eQVzz/h, for the isotope's tabulated quadrupole moment Q (Stone, IAEA, INDC(NDS)-0833, 2021). A site's number counts its element's sites in the structure's order.", "The remaining notes are on the crystal's structure and ground state.", "The gap in r²SCAN is typically 20 to 30% too narrow, by our tests."], "caution": "Some of these results are doubtful; see the notes after them.", "values": {"sites": {"Ca": {"Vzz_1e21_V_per_m2": -2.56, "asymmetry": 0.06, "isotope": "43Ca", "quadrupole_coupling_size_MHz": 2.52, "highest_NQR_line_MHz": 0.54}, "Be": {"Vzz_1e21_V_per_m2": 0.22, "asymmetry": 0.4, "isotope": "9Be", "quadrupole_coupling_size_MHz": 0.278, "highest_NQR_line_MHz": 0.142}, "B1": {"Vzz_1e21_V_per_m2": 2.76, "asymmetry": 0.0, "Vzz_axis": "along c", "isotope": "11B", "quadrupole_coupling_size_MHz": 2.71, "highest_NQR_line_MHz": 1.36}, "B2": {"Vzz_1e21_V_per_m2": 0.6, "asymmetry": 0.05, "Vzz_axis": "at right angles to c (towards a neighbouring O)", "isotope": "11B", "quadrupole_coupling_size_MHz": 0.589, "highest_NQR_line_MHz": 0.295}, "O1": {"Vzz_1e21_V_per_m2": -12.3, "asymmetry": 0.0, "isotope": "17O", "quadrupole_coupling_size_MHz": 7.63, "highest_NQR_line_MHz": 2.29}, "O2": {"Vzz_1e21_V_per_m2": 5.99, "asymmetry": 0.69, "isotope": "17O", "quadrupole_coupling_size_MHz": 3.71, "highest_NQR_line_MHz": 1.03}, "O3": {"Vzz_1e21_V_per_m2": 6.56, "asymmetry": 0.81, "isotope": "17O", "quadrupole_coupling_size_MHz": 4.06, "highest_NQR_line_MHz": 1.11}, "O4": {"Vzz_1e21_V_per_m2": 5.86, "asymmetry": 0.61, "isotope": "17O", "quadrupole_coupling_size_MHz": 3.63, "highest_NQR_line_MHz": 1.02}, "F": {"Vzz_1e21_V_per_m2": -2.13, "asymmetry": 0.0}}}, "structure": {"cell": {"a": 8.964, "c": 7.74}, "sites": [["Ca", "6h", 0.0476, 0.5106, 0.25], ["Be", "12i", 0.1438, 0.8207, 0.5714], ["B", "4f", "1/3", "2/3", 0.5551], ["B", "6h", 0.0883, 0.8914, 0.25], ["O", "2a", 0, 0, 0.25], ["O", "6h", 0.2886, 0.2336, 0.25], ["O", "12i", 0.0645, 0.2666, 0.0999], ["O", "12i", 0.1757, 0.6584, 0.5566], ["F", "2c", "1/3", "2/3", 0.25]], "relaxed_in": "r²SCAN", "starting_structure": "a measured one from the Crystallography Open Database"}, "ground_state": {"method": "r²SCAN", "program": "dft", "energy_above_hull_meV_per_atom": 0, "magnetic_order": "none"}, "notes_on_the_results": {"notes": ["By Löwdin's projections, B1's p orbital along the axis of Vzz holds 0.52 electrons, and the two across it 0.63 each on average; B2's p orbital along the axis of Vzz holds 0.57 electrons, and the two across it 0.59 each on average. These counts move charge from anions to cations, so they compare only between sites with like neighbours, and to about 0.03 electron. In our tests an imbalance of under 0.2 electron followed the gradient poorly.", "Where the asymmetry is near 1, Vzz's sign and axis say little."]}, "run_times": {"this_property": ["r²SCAN single point with electric field gradients (62 atoms, 5×5×5 k-mesh): 14 s on 16 vCPUs (AMD EPYC).", "r²SCAN single point (62 atoms, 5×5×5 k-mesh): 23 s on 16 vCPUs (AMD EPYC).", "Together these used 9.9 vCPU-minutes."]}}